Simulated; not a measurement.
{"formula": "Sc4ZnIn3", "space_group": "P4/mmm", "property": "relaxed structure and formation energy", "method": {"name": "r²SCAN", "program": "dft", "known_error": "On alloys and other crystals with few anions or none in our tests, it missed measured formation enthalpies by 0.05 eV per atom and volumes by 1.5% on average. Its competing phases and elements may have used any of our builds. Put on one zero, their energies agreed within 0.13 meV per atom in nine of ten, but about one magnetic run in fifty ended in another state."}, "notes": ["A learned potential took the relaxation's first steps, and DFT finished it. No distortion of lower symmetry was looked for, except any that an order of spins or orbitals brings, so the crystal may be unstable against one.", "The hull is built from a list of measured and predicted phases of these elements, in the same method. Most of those were relaxed by a learned potential and then loosely by DFT, which in a few left the potential's cell as it was.", "In our tests the cohesive energies of 22 transition metals missed by 0.4 eV per atom on average, and a compound carries its elements' errors in proportion.", "The states at the Fermi level are averaged over about 0.1 eV.", "A label such as Sc1 counts that element's sites, in the structure's order.", "The formation energy is relative to hcp Sc (ferromagnetic in r²SCAN, unlike the real metal; the moments lower that metal by about 40 meV per Sc atom), hcp Zn and tetragonal In.", "Our list of phases has no other structure of this formula, so none was compared."], "caution": "Some of these results are doubtful; see the notes after them.", "values": {"formation_energy_eV_per_atom": -0.509, "energy_above_hull_meV_per_atom": 10, "cohesive_energy_eV_per_atom": 3.61, "band_gap_eV": 0.0, "states_at_fermi_level_per_eV_per_atom": 0.45, "unenhanced_sommerfeld_coefficient_mJ_per_K2_per_mol_of_atoms": 1.06, "density_g_per_cm3": 5.73, "volume_Å3_per_atom": 21.35, "magnetic_order": "antiferromagnetic", "kind_of_order_is_decided_in_this_method": true, "net_moment_μB_per_formula_unit": 0.0, "dimensions_of_bonding": 3, "is_polar": false, "nearest_neighbours_Å": {"Sc–Zn": 2.87, "Sc–In": 3.08}, "neighbours": {"Sc1": "4 Zn at 2.87 Å, 4 In at 3.08 Å and 5 Sc (1 at 3.29 and 4 at 3.33 Å)", "Sc2": "8 In (4 at 3.11 and 4 at 3.12 Å) and 4 Sc at 3.33 Å [cuboctahedron]", "Zn": "8 Sc at 2.87 Å and 4 Zn at 3.33 Å", "In1": "8 Sc at 3.12 Å and 4 In at 3.33 Å [cuboctahedron]", "In2": "8 Sc (4 at 3.08 and 4 at 3.11 Å) and 4 In at 3.33 Å"}, "shortest_distances_of_other_pairs_Å": {"Zn–In": 3.63}, "lowest_mixture_of_other_formulas": [{"formula": "ScIn", "space_group": "P4/mmm", "share_of_atoms": 0.625, "formation_energy_eV_per_atom": -0.556, "structure_is_from": "the Materials Project"}, {"formula": "Sc3Zn2In", "space_group": "P4/mmm", "share_of_atoms": 0.375, "formation_energy_eV_per_atom": -0.457, "structure_is_from": "Alexandria"}], "energy_above_that_mixture_meV_per_atom": 10}, "structure": {"cell": {"a": 3.328, "c": 15.423}, "sites": [["Sc", "2g", 0, 0, 0.1066], ["Sc", "2g", 0, 0, 0.3674], ["Zn", "1c", 0.5, 0.5, 0], ["In", "1d", 0.5, 0.5, 0.5], ["In", "2h", 0.5, 0.5, 0.2356]], "relaxed_in": "r²SCAN", "before_relaxation": {"source": "a calculated one from the Alexandria database", "space_group": "P4/mmm", "cell": {"a": 3.389, "c": 15.025}, "sites": [["Sc", "2g", 0, 0, 0.1075], ["Sc", "2g", 0, 0, 0.3682], ["Zn", "1c", 0.5, 0.5, 0], ["In", "1d", 0.5, 0.5, 0.5], ["In", "2h", 0.5, 0.5, 0.2367]]}}, "notes_on_the_results": {"notes": ["The relaxed crystal is itself among the listed phases, one from Alexandria.", "DFT often gives a metal weak moments that the real one lacks, so this one's may not be real."]}, "run_times": {"relaxation_and_ground_state": ["The learned potential PET-MAD, first guess at the structure, which DFT may not use (8 atoms): 11 s on 4 vCPUs (AMD EPYC).", "r²SCAN single point, 29 runs: from 11 s (8 atoms, 256 k-points, light settings) to 1.8 min (32 atoms, 64 k-points, spin-polarised, light settings) on 4 vCPUs, summing to 11 min.", "r²SCAN single point, 2 runs (16 atoms, 128 k-points, spin-polarised, light settings): 5 to 21 s each on 16 vCPUs (AMD EPYC).", "r²SCAN relaxation (8 atoms, 256 k-points, spin-polarised, 8 steps): 27 s on 16 vCPUs (AMD EPYC).", "r²SCAN single point with band energies (8 atoms, 512 k-points, bands at 141 k-points, spin-polarised): 73 s on 4 vCPUs (AMD EPYC).", "Together these used 64 vCPU-minutes."]}}